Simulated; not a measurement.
{"material": "amorphous SiO₂/largely crystalline HfO₂ with an oxide layer of Sn, at 3.6×10¹⁴ cations/cm²", "family": "thinner and thicker dipole layers between amorphous silica and largely crystalline hafnia", "design": {"dopant": "Sn", "codopant": null, "share": 50, "cations": 4}, "added_cations_1e14_per_cm2": {"Sn": 3.63}, "method": "Learned potentials made this structure. NEP89 quenched the two films, and PET-MAD relaxed them, and then, with every mass set to 25 u, melted the middle of the stack at 5000 K, held it at 3200 K for 4.5 ps, cooled it to 1400 K in 9 ps and then to 100 K, and relaxed it. r²SCAN at 500 eV (PAW, Γ point, dipole correction) then relaxed it for up to 12 steps, towards 0.12 eV/Å. Atoms tagged 0 stayed where the potentials put them, and those tagged 2 moved as one body. The undoped stacks' and crystalline oxides' values were calculated beforehand in the DFT code, with the same PAW files. A threshold shift is the vacuum step of a blank, which is the same stack with a layer of HfO₂, less this stack's. The blank's layer has as many cations as this one. What HSE06 adds to the blank is taken from a blank with eight. No cell was tested for whether bonds still join the silica to the hafnia.", "check_against_measurements": "At this dose the method failed its check. With La, Al and Y, mean shifts from the blank were 0.165 V off, where predicting no shift gives 0.166, though the three came out in the measured order. From the stack with no layer, which wasn't the check's zero, they were 0.05 V off. The measured values were interpolated or scaled from other doses, and the other elements and quantities are unchecked at this one. No measured shift was compared for Sn.", "limits": "There is no silicon channel, gate metal or fixed charge, and the layer was put at the interface by hand. The potentials have no explicit long-range electrostatics. PET-MAD's energies favour large dipoles more than r²SCAN's do, so it probably exaggerates differences between layers. The slab's free faces can set its gap. The melt's height is fixed by an assumed volume for each oxide, which the added thickness mostly repeats.", "note": "This is one small glass. Its step scatters from glass to glass by 0.6 to 1.2 V, depending on the layer, so only the mean of many is a prediction. A state's shares are as the DFT code divides it among the atoms, and another division would give other shares.", "zero_of_the_shifts": "The blank only adds HfO₂ to HfO₂, which should shift nothing, yet its vacuum step lies 0.21 ± 0.05 V from that of the stack with no layer, for an unknown cause. So the zero of these shifts is unsure by about that much, and those from the blank were mostly more negative than the measured ones. This layer's mean shift is negative from the blank and positive from the stack with no layer, so the calculation doesn't show which way it moves a threshold.", "threshold_shift_of_all_cells_V": {"mean": -0.082, "standard_error": 0.066, "cells": 118, "mean_from_the_stack_with_no_layer": 0.111}, "r2SCAN": {"vacuum_step_hafnia_less_silica_eV": -1.328, "slab_gap_eV": 3.472, "highest_filled_state_shares": {"Si": 0.0, "O": 0.95, "Hf": 0.04, "Sn": 0.0}, "lowest_empty_state_shares": {"Si": 0.04, "O": 0.59, "Hf": 0.05, "Sn": 0.33}, "threshold_shift_V": 0.166, "largest_force_left_eV_per_angstrom": 0.112, "dopants": {"Sn": {"effective_coordination_number": 5.12, "oxygen_bond_angstrom": 2.031, "share_of_its_oxygens_on_Si": 0.39, "share_of_its_oxygens_on_Hf": 0.56}}, "Si_O_Si_bridges": 43, "oxygens_on_one_Si": 10, "O_O_bonds": 0}, "structure_from_the_learned_potentials": {"cell_angstrom": [10.5, 10.5, 28.0], "elements": "Si Si O O Si O O Si O Si Si Si O O O O Si Si O O O O Si O O O O O Si O Si O O O O O Si O Si O Si O O O O O O O O O Si O Si Si Si Si O Si O O O O O Si Si O O O O O O Si O Hf O Hf O O O O O O O O O Hf O Hf Hf O O O O O O Hf Hf O Hf Hf O O O O O O Hf Hf O Hf Hf Hf O O Hf O Hf O O Hf O Hf O O Hf Hf O Hf O O O O O O Hf O O O O Hf O Hf O O O Sn Sn O O O O O O Sn Sn O", "tags": "011000010001101000101101010110100101011010111000000101110001111011010101222121111121211212211212111121122221112122212222222212112221112211221111111111111111", "positions_angstrom": [[4.136, 7.156, 6.348], [6.811, 10.186, 13.55], [6.82, 0.966, 12.514], [8.192, 3.64, 8.667], [0.783, 10.255, 6.0], [3.46, 0.611, 9.032], [5.888, 6.121, 8.567], [4.101, 6.199, 11.543], [10.328, 5.417, 7.945], [1.398, 2.364, 6.494], [1.23, 7.497, 5.919], [6.491, 7.432, 12.353], [8.314, 9.697, 14.094], [1.045, 3.868, 6.07], [2.839, 2.779, 10.245], [9.166, 0.664, 8.865], [3.33, 0.616, 7.425], [4.938, 7.411, 8.964], [5.161, 6.585, 12.684], [4.761, 0.127, 6.886], [5.696, 3.217, 13.015], [2.295, 2.939, 17.722], [5.347, 4.935, 7.545], [3.062, 0.489, 11.669], [4.253, 4.158, 8.454], [7.586, 6.838, 13.417], [7.31, 9.97, 7.101], [1.033, 6.572, 10.134], [8.566, 6.965, 10.504], [4.71, 5.647, 6.229], [8.704, 3.806, 10.192], [0.608, 2.029, 7.875], [0.932, 1.259, 5.365], [1.025, 0.801, 10.134], [3.703, 7.352, 7.907], [4.462, 4.767, 10.953], [5.804, 9.42, 7.17], [5.41, 2.435, 10.502], [7.354, 6.028, 14.843], [8.168, 1.87, 6.72], [10.421, 1.615, 9.279], [9.794, 10.191, 6.597], [8.149, 0.948, 16.238], [5.803, 10.435, 14.84], [2.63, 6.137, 12.162], [0.265, 6.257, 5.476], [1.03, 7.616, 7.549], [5.348, 8.243, 6.101], [2.071, 10.156, 7.019], [5.714, 8.797, 8.673], [7.937, 3.423, 7.093], [10.061, 2.91, 10.187], [8.584, 0.428, 7.344], [2.604, 1.164, 10.288], [4.263, 3.513, 9.981], [1.216, 6.767, 11.755], [6.418, 3.913, 6.916], [10.377, 4.962, 6.383], [2.784, 7.264, 5.492], [4.23, 7.35, 10.409], [9.106, 8.062, 11.566], [7.743, 3.131, 11.304], [6.04, 5.053, 14.944], [0.256, 6.779, 8.714], [6.408, 2.387, 11.818], [8.892, 5.359, 10.611], [2.973, 2.084, 6.795], [9.285, 7.427, 9.113], [0.846, 8.879, 5.149], [0.111, 6.151, 12.8], [8.918, 4.305, 6.138], [5.431, 3.568, 14.549], [3.65, 0.36, 22.787], [10.27, 7.358, 21.323], [6.136, 2.108, 21.023], [9.201, 5.514, 18.643], [6.134, 5.607, 21.03], [4.817, 7.561, 19.169], [0.46, 1.462, 16.553], [3.885, 3.562, 14.987], [2.3, 7.599, 18.968], [2.512, 0.858, 14.566], [0.885, 9.106, 21.031], [0.194, 7.464, 15.02], [0.883, 5.608, 21.037], [1.041, 7.486, 17.325], [7.21, 7.203, 15.921], [2.357, 2.109, 22.415], [6.289, 0.65, 16.821], [8.899, 3.857, 22.792], [8.86, 2.113, 20.828], [2.37, 6.009, 17.051], [9.995, 0.327, 19.165], [3.612, 2.115, 20.831], [5.977, 2.14, 18.138], [10.27, 3.858, 21.32], [6.035, 3.994, 17.332], [8.612, 5.029, 14.878], [3.901, 1.96, 18.669], [0.636, 1.906, 18.532], [6.135, 9.107, 21.028], [6.247, 8.986, 12.624], [10.316, 3.767, 19.15], [3.611, 9.106, 20.835], [3.648, 3.857, 22.79], [8.857, 5.607, 20.835], [2.356, 5.606, 22.42], [3.371, 9.314, 18.707], [7.755, 4.462, 17.9], [8.912, 9.051, 18.741], [2.356, 9.106, 22.418], [9.762, 0.078, 15.697], [8.899, 0.36, 22.782], [8.897, 7.358, 22.793], [7.605, 9.106, 22.416], [10.246, 7.408, 19.097], [10.273, 0.358, 21.315], [6.458, 3.856, 22.841], [3.608, 5.607, 20.833], [7.607, 2.109, 22.412], [3.647, 7.357, 22.788], [5.023, 0.358, 21.317], [6.46, 0.36, 22.841], [1.208, 3.856, 22.847], [3.683, 9.889, 15.547], [7.605, 5.606, 22.418], [6.958, 7.105, 10.816], [2.314, 2.561, 15.682], [1.21, 0.359, 22.841], [1.207, 7.36, 22.851], [6.457, 7.358, 22.844], [6.202, 2.698, 15.692], [4.797, 0.206, 19.243], [2.284, 9.126, 16.833], [5.019, 3.857, 21.316], [8.859, 9.104, 20.833], [4.529, 3.987, 18.984], [10.25, 5.842, 16.98], [0.885, 2.11, 21.028], [5.02, 7.356, 21.317], [7.832, 7.187, 18.693], [3.571, 5.92, 18.605], [4.021, 1.143, 16.711], [3.355, 8.849, 13.943], [4.858, 9.102, 17.042], [6.229, 7.666, 17.606], [0.019, 5.454, 14.904], [9.954, 9.103, 16.993], [0.252, 10.055, 13.886], [2.242, 0.622, 18.927], [1.027, 3.814, 14.898], [7.179, 9.589, 17.9], [1.154, 8.377, 12.119], [9.821, 8.269, 13.358], [2.075, 9.989, 13.01], [5.191, 5.876, 17.377]]}, "structure_after_r2SCAN": {"cell_angstrom": [10.5, 10.5, 28.0], "elements": "Si Si O O Si O O Si O Si Si Si O O O O Si Si O O O O Si O O O O O Si O Si O O O O O Si O Si O Si O O O O O O O O O Si O Si Si Si Si O Si O O O O O Si Si O O O O O O Si O Hf O Hf O O O O O O O O O Hf O Hf Hf O O O O O O Hf Hf O Hf Hf O O O O O O Hf Hf O Hf Hf Hf O O Hf O Hf O O Hf O Hf O O Hf Hf O Hf O O O O O O Hf O O O O Hf O Hf O O O Sn Sn O O O O O O Sn Sn O", "tags": "011000010001101000101101010110100101011010111000000101110001111011010101222121111121211212211212111121122221112122212222222212112221112211221111111111111111", "positions_angstrom": [[4.136, 7.156, 6.348], [6.934, 10.282, 13.433], [6.897, 1.035, 12.382], [8.192, 3.64, 8.667], [0.783, 10.255, 6.0], [3.46, 0.611, 9.032], [5.888, 6.121, 8.567], [4.151, 6.237, 11.558], [10.328, 5.417, 7.945], [1.398, 2.364, 6.494], [1.23, 7.497, 5.919], [6.56, 7.498, 12.302], [8.439, 9.825, 13.949], [1.045, 3.868, 6.07], [2.849, 2.806, 10.232], [9.166, 0.664, 8.865], [3.33, 0.616, 7.425], [4.938, 7.411, 8.964], [5.258, 6.616, 12.658], [4.761, 0.127, 6.886], [5.815, 3.325, 12.95], [2.576, 3.173, 17.605], [5.347, 4.935, 7.545], [3.153, 0.541, 11.628], [4.253, 4.158, 8.454], [7.718, 6.926, 13.303], [7.31, 9.97, 7.101], [1.071, 6.611, 10.114], [8.616, 7.039, 10.456], [4.71, 5.647, 6.229], [8.762, 3.874, 10.156], [0.608, 2.029, 7.875], [0.932, 1.259, 5.365], [1.034, 0.826, 10.151], [3.703, 7.352, 7.907], [4.454, 4.795, 10.958], [5.804, 9.42, 7.17], [5.45, 2.494, 10.461], [7.57, 6.191, 14.765], [8.168, 1.87, 6.72], [10.423, 1.621, 9.279], [9.794, 10.191, 6.597], [8.383, 1.129, 16.083], [5.99, 10.597, 14.741], [2.687, 6.224, 12.185], [0.265, 6.257, 5.476], [1.03, 7.616, 7.549], [5.348, 8.243, 6.101], [2.071, 10.156, 7.019], [5.714, 8.797, 8.673], [7.937, 3.423, 7.093], [10.097, 2.947, 10.159], [8.584, 0.428, 7.344], [2.615, 1.195, 10.272], [4.271, 3.544, 9.98], [1.282, 6.845, 11.726], [6.418, 3.913, 6.916], [10.377, 4.962, 6.383], [2.784, 7.264, 5.492], [4.259, 7.38, 10.416], [9.216, 8.153, 11.463], [7.799, 3.234, 11.272], [6.276, 5.188, 14.904], [0.256, 6.779, 8.714], [6.475, 2.47, 11.747], [8.95, 5.431, 10.551], [2.973, 2.084, 6.795], [9.302, 7.473, 9.046], [0.846, 8.879, 5.149], [0.171, 6.213, 12.734], [8.918, 4.305, 6.138], [5.626, 3.719, 14.477], [4.001, 0.623, 22.654], [10.621, 7.62, 21.19], [6.487, 2.371, 20.89], [9.499, 5.758, 18.518], [6.485, 5.87, 20.897], [5.149, 7.811, 19.052], [0.706, 1.695, 16.466], [4.09, 3.762, 14.918], [2.624, 7.84, 18.868], [2.687, 1.01, 14.482], [1.236, 9.369, 20.898], [0.34, 7.691, 14.852], [1.234, 5.871, 20.903], [1.367, 7.725, 17.239], [7.436, 7.424, 15.775], [2.708, 2.371, 22.282], [6.53, 0.861, 16.732], [9.25, 4.119, 22.659], [9.21, 2.376, 20.694], [2.686, 6.257, 16.938], [10.318, 0.568, 19.035], [3.963, 2.378, 20.698], [6.269, 2.387, 18.013], [10.621, 4.12, 21.187], [6.338, 4.24, 17.191], [8.829, 5.206, 14.846], [4.202, 2.215, 18.536], [0.935, 2.162, 18.438], [6.486, 9.37, 20.895], [6.314, 9.05, 12.584], [10.64, 4.035, 19.028], [3.962, 9.368, 20.701], [3.999, 4.12, 22.656], [9.208, 5.87, 20.702], [2.707, 5.869, 22.287], [3.68, 9.575, 18.601], [8.056, 4.694, 17.778], [9.233, 9.302, 18.613], [2.707, 9.369, 22.285], [10.027, 0.328, 15.582], [9.25, 0.623, 22.649], [9.248, 7.62, 22.66], [7.956, 9.369, 22.283], [10.565, 7.664, 18.974], [10.624, 0.621, 21.182], [6.808, 4.119, 22.708], [3.958, 5.87, 20.7], [7.958, 2.371, 22.279], [3.998, 7.62, 22.655], [5.374, 0.621, 21.184], [6.811, 0.622, 22.708], [1.558, 4.119, 22.714], [3.946, 10.096, 15.43], [7.956, 5.869, 22.285], [7.016, 7.195, 10.763], [2.516, 2.752, 15.578], [1.561, 0.621, 22.708], [1.558, 7.622, 22.718], [6.808, 7.621, 22.711], [6.424, 2.847, 15.585], [5.132, 0.459, 19.093], [2.567, 9.362, 16.748], [5.37, 4.12, 21.183], [9.21, 9.366, 20.7], [4.84, 4.239, 18.839], [10.557, 6.092, 16.86], [1.236, 2.372, 20.895], [5.371, 7.618, 21.184], [8.154, 7.425, 18.542], [3.894, 6.165, 18.484], [4.277, 1.347, 16.599], [3.503, 8.967, 13.904], [5.147, 9.335, 16.936], [6.536, 7.914, 17.491], [0.228, 5.668, 14.803], [10.252, 9.351, 16.86], [0.356, 10.276, 13.724], [2.556, 0.871, 18.829], [1.243, 4.026, 14.816], [7.482, 9.811, 17.794], [1.252, 8.464, 12.072], [9.895, 8.465, 13.252], [2.199, 10.065, 12.985], [5.508, 6.131, 17.267]]}, "run_times": ["melt and quench of 2 cells with the learned potential PET-MAD, 64 runs (156 atoms): 2,024 to 5,084 s each on 4 vCPUs (AMD EPYC, Intel Xeon).", "r²SCAN relaxation, 128 runs (156 atoms): 91 to 918 s each on 16 vCPUs (AMD EPYC, Intel Xeon).", "HSE06 single point, 4 runs (156 atoms): 401 to 711 s each on 16 vCPUs (AMD EPYC, Intel Xeon)."]}